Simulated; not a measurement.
{"formula": "V2CrNi9", "space_group": "P4/mmm", "property": "electric field gradients and quadrupole couplings", "method": {"name": "r²SCAN", "program": "our DFT code", "known_error": "In our tests on 74 crystals, none a known magnet or with a U, 83 quadrupole couplings lay typically 10% from the measured ones, but small ones can be far off, and in four salts with nearly degenerate d orbitals Fe's Mössbauer splittings were mostly 1.6 to 3 times too large."}, "notes": ["The gradients are for atoms at rest. Vzz is the tensor's principal value of largest size. A coupling is the size of eQVzz/h, for the isotope's tabulated quadrupole moment Q (Stone, IAEA, INDC(NDS)-0833, 2021). A site's number counts its element's sites in the structure's order.", "The gradient at Ni1, Ni2, Ni3 and Ni4 is less sure than the known error says. In our repeats of gradients over 0.3 × 10²¹ V/m² that passed our other checks, our DFT code's and VASP's sizes differed by over a quarter at 17 of 48 sites of Ni and 12 of 44 of Ir, against 4% of all others.", "The gradients are those of the magnetic state, whose order, uneven filling of the orbitals or slight distortion can give a site a gradient or an asymmetry that the structure's symmetry forbids. Where it makes a site's atoms differ, the largest is given. An NQR line leaves out the hyperfine field of that order, which would split it.", "The remaining notes are on the crystal's structure and ground state.", "r²SCAN puts the magnetic metals Cr, Fe and Co too low in energy beside many of their compounds, so one that has been made can seem unstable, most of all where that element is among its competing phases.", "r²SCAN can give a metal moments that are too large, or that the real one lacks, and can choose the wrong order."], "caution": "Some of these results are doubtful; see the notes after them.", "values": {"sites": {"V": {"Vzz_1e21_V_per_m2": 0.0}, "Cr": {"Vzz_1e21_V_per_m2": -1.2, "asymmetry": 0.0, "isotope": "53Cr", "quadrupole_coupling_size_MHz": 4.37, "highest_NQR_line_MHz": 2.18}, "Ni1": {"Vzz_1e21_V_per_m2": -2.07, "asymmetry": 0.0, "isotope": "61Ni", "quadrupole_coupling_size_MHz": 8.12, "highest_NQR_line_MHz": 4.06}, "Ni2": {"Vzz_1e21_V_per_m2": -2.84, "asymmetry": 0.04, "isotope": "61Ni", "quadrupole_coupling_size_MHz": 11.1, "highest_NQR_line_MHz": 5.56}, "Ni3": {"Vzz_1e21_V_per_m2": -3.34, "asymmetry": 0.0, "isotope": "61Ni", "quadrupole_coupling_size_MHz": 13.1, "highest_NQR_line_MHz": 6.55}, "Ni4": {"Vzz_1e21_V_per_m2": -2.51, "asymmetry": 0.1, "isotope": "61Ni", "quadrupole_coupling_size_MHz": 9.82, "highest_NQR_line_MHz": 4.92}}}, "structure": {"cell": {"a": 3.535, "c": 10.553}, "sites": [["V", "2g", 0, 0, 0.3296], ["Cr", "1a", 0, 0, 0], ["Ni", "1c", 0.5, 0.5, 0], ["Ni", "2e", 0, 0.5, 0.5], ["Ni", "2h", 0.5, 0.5, 0.3369], ["Ni", "4i", 0, 0.5, 0.1729]], "relaxed_in": "r²SCAN", "starting_structure": "a calculated one from the Alexandria database"}, "ground_state": {"method": "r²SCAN", "program": "our DFT code", "energy_above_hull_meV_per_atom": 28, "magnetic_order": "ferromagnetic"}, "notes_on_the_results": {"notes": ["At V, Vzz is under 0.005 in size, and is counted as zero.", "At Cr, Ni1, Ni2, Ni3 and Ni4, a coarser mesh of k-points may change the gradient by up to a quarter, or by 0.04 × 10²¹ V/m² where it is small."]}, "run_times": {"this_property": ["Our DFT code, r²SCAN single point with electric field gradients, 2 runs (12 atoms, spin-polarised): 48 s (726 k-points) and 60 s (1,352 k-points) on 16 vCPUs (AMD EPYC)."]}}